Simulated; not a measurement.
{"title": "Infrared bands before and after a step. GeH₃* → GeH* + H₂(g), at two bonded surface atoms (Ge–GeH₃ and Ge–H) on otherwise H-covered Ge(110)", "sort": "elimination from an adsorbed fragment", "process": "epitaxy on Ge from the vapour, or its doping, pretreatment or contamination", "equation": "GeH₃* → GeH* + H₂(g)", "surface": "H-covered Ge(110): unreconstructed. Each dangling bond bears H, except at the reacting site. The site is two bonded surface atoms (Ge and Ge), of which the first bears GeH₃ and the second H. In the equation, * marks a group on the surface.", "series": [{"series": "elimination from an adsorbed fragment, as the reaction changes (crystal: Ge; face: (110); cover of the other sites: H; site: two bonded surface atoms)", "what_changes": "the reaction", "here": "GeH₃* → GeH* + H₂(g), at two bonded surface atoms (Ge–GeH₃ and Ge–H)"}, {"series": "elimination from an adsorbed fragment, as the crystal changes (reaction: GeH₃* → GeH* + H₂(g); face: (110); cover of the other sites: H; site: two bonded surface atoms)", "what_changes": "the crystal", "here": "Ge, at two bonded surface atoms (Ge–GeH₃ and Ge–H)"}, {"series": "elimination from an adsorbed fragment, as the face changes (reaction: GeH₃* → GeH* + H₂(g); crystal: Ge; cover of the other sites: H)", "what_changes": "the face", "here": "(110), at two bonded surface atoms (Ge–GeH₃ and Ge–H)"}], "method": {"structures": "The slab has 5 atomic layers, and was built at the bulk's r²SCAN+rVV10 lattice constants. Its lowest layer is held, as is the underside's ending of H. The top's reconstruction and cover were chosen, and weren't tested against others. A learned potential (or in a few steps a rule) proposed the step's product, and r²SCAN+rVV10 in our DFT code relaxed it and the surface before the step. Lower forms may exist. The periodic cell is 12.00 by 11.31 Å at 90°, with about 10 Å of vacuum along z. For this record each method relaxed all but the 24 held atoms again, in that same cell, by our quasi-Newton optimiser on VASP's forces, to 0.015 eV/Å unless a doubt says otherwise.", "dft": "Plane-wave PAW DFT in VASP 6.6.1, with a cutoff of 520 eV, a 2×2 mesh of k-points shifted from Γ by 0.5 and 0.5 of a step, Gaussian smearing of 0.02 eV, a dipole correction, and no spin unless a note says so. The slab's Ge has no semicore shells, but for some or all of the atoms that move. A value is r²SCAN+rVV10's unless it names another method.", "vibrations": "Each method's force constants are from central differences of its forces, at ±0.03 Å, or ±0.015 Å for an H on C, N, O, F or another H. Only the atoms whose positions are listed move: the added and the reacting groups, some other groups whose bond to H the step stretches, shortens or turns, and some of the atoms that hold them. The others are held in place, and atoms that a translation of the slab relates share their constants.", "bands": "A band gathers nearby modes with one assignment, and gives their summed intensity and their mean wavenumber, weighted by the intensities of r²SCAN+rVV10's modes. Another method's modes, and those with every moving H replaced by D, are matched by overlap, and left out where that is poor. Modes under 300 cm⁻¹ aren't given, nor the slab's own, nor most that are dark because like groups move out of phase. A band's coupling is the kinetic energy that the held neighbours would have as free masses, as a share of its own. It's stated from 4%, where the band is less sure, and the band is left out from 8%, or from 30% for a ligand's own motion. Some that are given still lie among the slab's own phonons, and would mix with them.", "assignments": "Our code makes the assignments, by each bond's share of the potential energy and the bends' kinetic energies. Shares are rough for bends, and for bonds in a ring or a bridge, so a name with a share under half is unsure too. “On” lists a group's bonded neighbours, and a dash says nothing of a bond's order. Symmetric and antisymmetric compare a bridge's bonds to like atoms, and otherwise the like bonds of the atom that is named first. A force constant is the Cartesian one between the bond's two atoms, along the bond, and not a valence one.", "intensities": "An intensity is the usual double-harmonic one, per mole of cells, for only the named directions of the field. The normal one is from the slope of the whole cell's dipole, so it includes the slab's screening, and is that for a field in the vacuum. That slope is found from the forces in fields of ±0.1 V/Å. No in-plane one is given for a structure with spin, a gap under 0.5 eV or Born charges that failed our checks, where a band that looks weak may be strong for a field along the surface.", "anharmonicity": "“With anharmonicity” is an estimate for stretches of H, which takes each bond as a Morse oscillator whose exponent is from DFT's forces at ±0.06 Å, with one exponent for all of a carbon's H. It's rough for hydrogen-bonded groups."}, "known_errors": ["Against 31 measured bands of groups on semiconductors, r²SCAN+rVV10's wavenumbers (with anharmonicity for stretches of H, and otherwise harmonic) are a median 0.6% off, or 12 cm⁻¹, with 12 too high. 30 are within 6%, and the worst is 7% off. Of 23 differences of 20 cm⁻¹ or more between like bands, 23 have the right sign, and their median error is 30%. That passed our marks, which were a median of 2.5%, nine in ten within 6%, four signs in five, and differences to 50%.", "Intensities weren't checked on surfaces. In 21 measured bands of 8 small gases, r²SCAN+rVV10's are a median 18% off, and lie between 0.7 and 1.6 times the measured ones, which are themselves unsure by 10 to 20%.", "On 10 structures, letting one more shell of atoms move moved the bands above 1200 cm⁻¹ by a median of under 0.1% (at most 0.9%), and moved or split the lower ones by a median 0.7% (at most 7.4%). The former's intensities of over 10 km/mol changed by a median of under 1% (at most 87%).", "On 10 structures, a cutoff of 800 eV with finer grids (or on a metal a finer k-mesh and semicore shells) moved the bands above 1200 cm⁻¹ by a median 0.4% (at most 0.9%), and moved or split the lower ones by a median 0.2% (at most 2.1%). The former's intensities of over 10 km/mol changed by a median 3% (at most 25%).", "Wavenumbers are unscaled, and are for this one structure at rest, with its periodic images moving in phase. Overtones, Fermi resonances, line widths, temperature, other conformers and sites, and coupling to groups that are held are all left out."], "before_the_step": {"moving_atoms": "Ge₄H₅", "modes_given": "14 of 27", "bands": [{"assignment": "antisymmetric Ge–H stretch of GeH₃ on Ge", "at": "Ge84", "modes": 2, "harmonic_per_cm": {"r²SCAN+rVV10": 2149, "rev-vdW-DF2": 2074, "PBEsol": 2085}, "range_per_cm": [2131, 2158], "with_anharmonicity_per_cm": 2071, "harmonic_with_D_per_cm": 1531, "normal_intensity_km_per_mol": {"r²SCAN+rVV10": 0.9, "rev-vdW-DF2": 0.8, "PBEsol": 1.8}, "bond_Å": {"r²SCAN+rVV10": 1.529, "rev-vdW-DF2": 1.541, "PBEsol": 1.537}, "force_constant_eV_per_Å2": 15.8}, {"assignment": "symmetric Ge–H stretch of GeH₃ on Ge", "at": "Ge84", "modes": 1, "harmonic_per_cm": {"r²SCAN+rVV10": 2113, "rev-vdW-DF2": 2030, "PBEsol": 2049}, "with_anharmonicity_per_cm": 2035, "harmonic_with_D_per_cm": 1499, "bond_Å": {"r²SCAN+rVV10": 1.531, "rev-vdW-DF2": 1.544, "PBEsol": 1.539}, "force_constant_eV_per_Å2": 15.6}, {"assignment": "Ge–H stretch of GeH on three Ge", "at": "Ge4 Ge7", "modes": 2, "harmonic_per_cm": {"r²SCAN+rVV10": 2044, "rev-vdW-DF2": 1953, "PBEsol": 1982}, "range_per_cm": [2040, 2044], "with_anharmonicity_per_cm": 1963, "harmonic_with_D_per_cm": 1455, "bond_Å": {"r²SCAN+rVV10": 1.544, "rev-vdW-DF2": 1.56, "PBEsol": 1.553}, "force_constant_eV_per_Å2": 14.7}, {"assignment": "antisymmetric deformation of GeH₃ on Ge", "at": "Ge84", "modes": 2, "harmonic_per_cm": {"r²SCAN+rVV10": 874, "rev-vdW-DF2": 841, "PBEsol": 834}, "range_per_cm": [873, 879], "harmonic_with_D_per_cm": 621}, {"assignment": "umbrella of GeH₃ on Ge", "at": "Ge84", "modes": 1, "harmonic_per_cm": {"r²SCAN+rVV10": 771, "rev-vdW-DF2": 742, "PBEsol": 731}, "harmonic_with_D_per_cm": 554}, {"assignment": "bend of GeH on three Ge", "at": "Ge4 Ge7", "modes": 4, "harmonic_per_cm": {"r²SCAN+rVV10": 564, "rev-vdW-DF2": 537, "PBEsol": 537}, "range_per_cm": [562, 577], "harmonic_with_D_per_cm": 402}, {"assignment": "rock of GeH₃ on Ge", "at": "Ge84", "modes": 2, "harmonic_per_cm": {"r²SCAN+rVV10": 453, "rev-vdW-DF2": 433, "PBEsol": 433}, "range_per_cm": [452, 464], "harmonic_with_D_per_cm": 332, "normal_intensity_km_per_mol": {"r²SCAN+rVV10": 1.8, "rev-vdW-DF2": 1.8, "PBEsol": 1.6}}], "agreement": "rev-vdW-DF2's wavenumbers lie a mean 4.1% below r²SCAN+rVV10's, and it agrees on the order of 5 of 5 pairs of bands 20 to 200 cm⁻¹ apart. PBEsol's wavenumbers lie a mean 4.0% below r²SCAN+rVV10's, and it agrees on the order of 5 of 5 pairs of bands 20 to 200 cm⁻¹ apart.", "positions_Å": "Ge4 2.01 4.24 13.95; Ge7 0.01 5.63 13.96; Ge8 4.00 5.64 13.99; H78 0.02 6.53 15.22; H83 2.01 3.35 15.21; Ge84 4.00 6.71 16.18; H85 3.99 8.23 16.15; H86 2.76 6.23 16.95; H87 5.25 6.24 16.94"}, "after_the_step": {"moving_atoms": "Ge₄H₃", "modes_given": "9 of 21", "bands": [{"assignment": "Ge–H stretch of GeH on three Ge", "at": "Ge7", "modes": 1, "harmonic_per_cm": {"r²SCAN+rVV10": 2066, "rev-vdW-DF2": 1975, "PBEsol": 2002}, "with_anharmonicity_per_cm": 1984, "harmonic_with_D_per_cm": 1471, "bond_Å": {"r²SCAN+rVV10": 1.54, "rev-vdW-DF2": 1.555, "PBEsol": 1.548}, "force_constant_eV_per_Å2": 15.1}, {"assignment": "Ge–H stretch of GeH on four Ge", "at": "Ge4", "modes": 1, "harmonic_per_cm": {"r²SCAN+rVV10": 2029, "rev-vdW-DF2": 1938, "PBEsol": 1964}, "with_anharmonicity_per_cm": 1946, "harmonic_with_D_per_cm": 1444, "bond_Å": {"r²SCAN+rVV10": 1.547, "rev-vdW-DF2": 1.562, "PBEsol": 1.556}, "force_constant_eV_per_Å2": 14.5}, {"assignment": "Ge–H stretch of GeH on two Ge", "at": "Ge84", "modes": 1, "harmonic_per_cm": {"r²SCAN+rVV10": 1912, "rev-vdW-DF2": 1812, "PBEsol": 1810}, "with_anharmonicity_per_cm": 1834, "harmonic_with_D_per_cm": 1361, "bond_Å": {"r²SCAN+rVV10": 1.585, "rev-vdW-DF2": 1.604, "PBEsol": 1.602}, "force_constant_eV_per_Å2": 13.0}, {"assignment": "bend of GeH on three Ge", "at": "Ge7", "modes": 1, "harmonic_per_cm": {"r²SCAN+rVV10": 607, "rev-vdW-DF2": 568, "PBEsol": 571}, "harmonic_with_D_per_cm": 432, "normal_intensity_km_per_mol": {"r²SCAN+rVV10": 0.0, "rev-vdW-DF2": 0.0, "PBEsol": 0.1}}, {"assignment": "bend of GeH on four Ge", "at": "Ge4", "modes": 2, "harmonic_per_cm": {"r²SCAN+rVV10": 566, "rev-vdW-DF2": 536, "PBEsol": 538}, "harmonic_with_D_per_cm": 406, "normal_intensity_km_per_mol": {"r²SCAN+rVV10": 0.6, "rev-vdW-DF2": 1.4, "PBEsol": 1.2}}, {"assignment": "bend of GeH on three Ge", "at": "Ge7", "modes": 1, "harmonic_per_cm": {"r²SCAN+rVV10": 559, "rev-vdW-DF2": 526, "PBEsol": 525}, "harmonic_with_D_per_cm": 398, "normal_intensity_km_per_mol": {"r²SCAN+rVV10": 2.0, "rev-vdW-DF2": 0.8, "PBEsol": 1.6}}, {"assignment": "bend of GeH on two Ge", "at": "Ge84", "modes": 1, "harmonic_per_cm": {"r²SCAN+rVV10": 546, "rev-vdW-DF2": 512, "PBEsol": 507}, "harmonic_with_D_per_cm": 393}, {"assignment": "bend of GeH on two Ge", "at": "Ge84", "modes": 1, "harmonic_per_cm": {"r²SCAN+rVV10": 430, "rev-vdW-DF2": 393, "PBEsol": 424}, "harmonic_with_D_per_cm": 307, "normal_intensity_km_per_mol": {"r²SCAN+rVV10": 0.0, "rev-vdW-DF2": 0.0, "PBEsol": 0.1}}], "agreement": "rev-vdW-DF2's wavenumbers lie a mean 5.8% below r²SCAN+rVV10's, and it agrees on the order of 11 of 11 pairs of bands 20 to 200 cm⁻¹ apart. PBEsol's wavenumbers lie a mean 4.6% below r²SCAN+rVV10's, and it agrees on the order of 11 of 11 pairs of bands 20 to 200 cm⁻¹ apart.", "positions_Å": "Ge4 1.98 4.25 14.03; Ge7 -0.05 5.62 13.98; Ge8 4.11 5.71 14.06; H78 -0.13 6.53 15.22; H83 1.86 3.17 15.13; Ge84 3.07 5.86 16.22; H86 2.19 7.08 15.72"}, "difference_spectrum": {"about": "r²SCAN+rVV10's harmonic spectrum of the moving groups alone, after the step less before, for a field along the normal, with Gaussian lines 20 cm⁻¹ wide at half height. These are its largest peaks above 950 cm⁻¹ that come from the bands given, each as the km/mol of one line of the same height. A band that only shifts makes a loss beside a gain, though one of the two can be too low or too weak to be listed. Gases aren't included. Nor are any groups that were held, whose intensities can change by as much or more, as an adsorbate screens or turns them.", "peaks": [{"per_cm": 2113, "mostly": "symmetric Ge–H stretch of GeH₃ on Ge"}, {"per_cm": 2068, "mostly": "Ge–H stretch of GeH on three Ge"}, {"per_cm": 2045, "mostly": "Ge–H stretch of GeH on three Ge"}, {"per_cm": 2023, "mostly": "Ge–H stretch of GeH on four Ge"}, {"per_cm": 1912, "mostly": "Ge–H stretch of GeH on two Ge"}], "held_groups": "By PBEsol's forces in fields of ±0.1 V/Å, and with each bond as a local mode, the held bonds' stretches' summed normal intensity goes from 113 to 96 km/mol for 9 Ge–H."}, "run_times": ["r²SCAN+rVV10 relaxation in VASP, after a rough warm-up in PBEsol, 2 runs (85 to 87 atoms): 639 to 1,062 s each on 32 vCPUs (AMD EPYC).", "r²SCAN+rVV10 force constants and dipole derivatives by finite differences in VASP, after a rough warm-up in PBEsol, 5 runs (85 to 87 atoms): 1,994 to 11,486 s each on 32 vCPUs (AMD EPYC).", "r²SCAN+rVV10 forces in two fields along the normal in VASP, after a rough warm-up in PBEsol, 2 runs (85 to 87 atoms): 493 to 1,113 s each on 32 vCPUs (AMD EPYC).", "rev-vdW-DF2 relaxation in VASP, after a rough warm-up in PBEsol, 2 runs (85 to 87 atoms): 1,654 to 2,058 s each on 16 vCPUs (AMD EPYC).", "rev-vdW-DF2 force constants and dipole derivatives by finite differences in VASP, after a rough warm-up in PBEsol, 3 runs (85 to 87 atoms): 6,061 to 10,947 s each on 16 vCPUs (AMD EPYC, Intel Xeon).", "rev-vdW-DF2 forces in two fields along the normal in VASP, after a rough warm-up in PBEsol, 2 runs (85 to 87 atoms): 674 to 802 s each on 16 vCPUs (AMD EPYC).", "PBEsol relaxation in VASP, after a rough warm-up in PBEsol, 2 runs (85 to 87 atoms): 475 to 822 s each on 16 vCPUs (Intel Xeon).", "PBEsol force constants and dipole derivatives by finite differences in VASP, after a rough warm-up in PBEsol, 3 runs (85 to 87 atoms): 3,196 to 6,046 s each on 16 vCPUs (AMD EPYC, Intel Xeon).", "PBEsol Born charges by perturbation theory in VASP, after a rough warm-up in PBEsol, 2 runs (85 to 87 atoms): 1,540 to 1,908 s each on 16 vCPUs (AMD EPYC).", "PBEsol forces in two fields along the normal in VASP, after a rough warm-up in PBEsol, 2 runs (85 to 87 atoms): 373 to 543 s each on 16 vCPUs (AMD EPYC)."]}